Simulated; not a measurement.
{"formula": "Y3InN2", "space_group": "P6_3/mmc", "property": "band gap", "method": {"name": "HSE06, without phonons or spin–orbit coupling, but for the values that name the coupling", "program": "dft", "known_error": "In our tests HSE06 closed several narrow gaps, of up to 0.3 eV, and an optical one of 0.75 eV. A zero can also be false where the real crystal has a lower symmetry."}, "notes": ["The calculation keeps the crystal's symmetry, so it could miss a gap that needs orbitals or charges to order, or atoms to pair."], "values": {"band_gap_eV": 0.0, "band_gap_with_spin_orbit_eV": 0.0}, "structure": {"cell": {"a": 3.504, "c": 21.395}, "sites": [["Y", "2a", 0, 0, 0], ["Y", "4f", "1/3", "2/3", 0.1271], ["In", "2b", 0, 0, 0.25], ["N", "4f", "1/3", "2/3", 0.568]], "relaxed_in": "r²SCAN", "starting_structure": "a calculated one from the Open Quantum Materials Database"}, "ground_state": {"method": "r²SCAN", "program": "dft", "energy_above_hull_meV_per_atom": 49, "band_gap_eV": 0.0, "magnetic_order": "none"}, "notes_on_the_results": {"notes": ["When HSE06 is made self-consistent with spin–orbit coupling, there is still no gap."]}, "run_times": {"this_property": ["HSE06 single point with band energies (12 atoms, 128 k-points, bands at 6 k-points): 2.4 min on 16 vCPUs (AMD EPYC).", "r²SCAN+SOC single point with band energies (12 atoms, 200 k-points, with a search for the band edges over many further k-points): 14 s on 16 vCPUs (AMD EPYC).", "HSE06+SOC single point with band energies (12 atoms, 128 k-points, bands at 2 k-points): 5.2 min on 32 vCPUs (AMD EPYC).", "Together these used 3.5 vCPU-hours."]}}